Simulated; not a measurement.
{"formula": "TiW2AlC2", "space_group": "P6_3/mmc", "property": "surface energy and work function", "of": {"face": "(0 0 0 1)", "terminations": ["W, with C at 1.24 Å beneath it as cut", "Al, with W at 2.19 Å beneath it as cut"]}, "method": {"name": "r²SCAN on a slab", "program": "dft", "known_error": "In our r²SCAN tests, work functions were 0.2 eV too low on average and up to 0.7 (37 faces of 16 crystals), and five elements' mean surface energies within 21% of measurement; compounds' are untested."}, "notes": ["The surface stress is rough: in our test on one face of a metal, it went from 0.8 to 1.9 N/m with the mesh and the thickness.", "The cut breaks 39.1 W–Al (2.79 Å) bonds per nm², for the two new faces together.", "The slab's two sides differ, so its energy and stress are their means, and any pair of numbers is in the order of the terminations.", "The slab is bare and stoichiometric. A learned potential (PET-OMat) chose its cut and starting positions, from which r²SCAN relaxed it, with its middle held. A reconstruction may have been missed, and no other thickness was tried.", "The values leave out spin–orbit coupling."], "structure": {"cell": {"a": 2.978, "c": 18.852}, "sites": [["Ti", "2a", 0, 0, 0], ["W", "4f", "1/3", "2/3", 0.1337], ["Al", "2b", 0, 0, 0.25], ["C", "4f", "1/3", "2/3", 0.5681]], "relaxed_in": "r²SCAN", "starting_structure": "a calculated one from the Open Quantum Materials Database", "slab": {"atoms": 12, "thickness_A": 18.9, "surface_cell": {"a": 2.98, "b": 2.98, "gamma": 120.0}}}, "values": {"mean_surface_energy_J_per_m2": 2.39, "work_function_eV": [5.02, 4.48], "mean_tensile_surface_stress_averaged_over_directions_N_per_m": 3.8, "outer_atoms_move_out_from_slab_middle_A": [{"W": -0.01}, {"Al": 0.01}]}, "ground_state": {"method": "r²SCAN", "program": "dft", "energy_above_hull_meV_per_atom": 22, "magnetic_order": "none"}, "run_times": {"this_property": ["The learned potential PET-OMat, first guess at the structure, which DFT may not use (12 atoms): 8 s on 4 vCPUs (Intel Xeon).", "The learned potential PET-OMat, screening and relaxations of candidate slabs, 4 runs: from 22 s (at most 112 atoms, 1 face) to 2.0 min (at most 112 atoms, 13 faces) on 16 vCPUs (Intel Xeon), summing to 4.7 min.", "r²SCAN relaxation in a fixed cell, 3 runs (cell with vacuum): from 10 s (12 atoms, 169 k-points, 4 steps) to 4.1 min (60 atoms, 26 k-points, 7 steps) on 16 vCPUs, summing to 5.0 min.", "r²SCAN single point, 2 runs (57 k-points, cell with vacuum): 76 s (48 atoms) and 98 s (60 atoms) on 16 vCPUs.", "r²SCAN single point, 4 runs (12 atoms): from 27 s (361 k-points, cell with vacuum) to 2.7 min (1,482 k-points) on 4 vCPUs (Intel Xeon), summing to 5.1 min.", "Together these used 3.7 vCPU-hours.", "These runs were for 3 cuts of its faces together."]}}